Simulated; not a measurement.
{"formula": "CaLaMg2Ag4", "space_group": "R-3m", "property": "electric field gradients and quadrupole couplings", "method": {"name": "r²SCAN", "program": "dft", "known_error": "In our tests on 74 crystals, 83 quadrupole couplings of various elements lay typically 10% from the measured ones, and within 25% four times in five, though small ones can be far off."}, "notes": ["The gradients are for atoms at rest. Vzz is the tensor's principal value of largest size. A coupling is the size of eQVzz/h, for the isotope's tabulated quadrupole moment Q (Stone, IAEA, INDC(NDS)-0833, 2021). A site's number counts its element's sites in the structure's order."], "caution": "Some of these results are doubtful; see the notes after them.", "values": {"sites": {"Ca": {"Vzz_1e21_V_per_m2": 0.26, "asymmetry": 0.0, "isotope": "43Ca", "quadrupole_coupling_size_MHz": 0.252, "highest_NQR_line_MHz": 0.054}, "La": {"Vzz_1e21_V_per_m2": 3.6, "asymmetry": 0.0, "Vzz_axis": "along c (towards a neighbouring Ag)", "isotope": "139La", "quadrupole_coupling_size_MHz": 17.9, "highest_NQR_line_MHz": 3.84}, "Mg": {"Vzz_1e21_V_per_m2": -0.06, "asymmetry": 0.0, "isotope": "25Mg", "quadrupole_coupling_size_MHz": 0.303, "highest_NQR_line_MHz": 0.091}, "Ag1": {"Vzz_1e21_V_per_m2": 0.22, "asymmetry": 0.0}, "Ag2": {"Vzz_1e21_V_per_m2": 3.34, "asymmetry": 0.0}}}, "structure": {"cell": {"a": 5.088, "c": 24.333}, "sites": [["Ca", "3a", 0, 0, 0], ["La", "3b", 0, 0, 0.5], ["Mg", "6c", 0, 0, 0.2508], ["Ag", "6c", 0, 0, 0.1239], ["Ag", "6c", 0, 0, 0.3708]], "relaxed_in": "r²SCAN", "starting_structure": "a calculated one from the Alexandria database"}, "ground_state": {"method": "r²SCAN", "program": "dft", "energy_above_hull_meV_per_atom": 48, "magnetic_order": "none"}, "notes_on_the_results": {"notes": ["At Ca, Mg, Ag1 and Ag2, a coarser mesh of k-points may change the gradient by up to a quarter, or by 0.04 × 10²¹ V/m² where it is small.", "The remaining notes are on the crystal's structure and ground state.", "Started from a learned potential's guess instead, DFT relaxes the crystal into another form, with space group R-3m and 23.51 Å³ per atom, which is 12 meV per atom lower, and which the energy above the hull doesn't count."]}, "run_times": {"this_property": ["r²SCAN single point with electric field gradients, 2 runs (8 atoms): 8 s (1,323 k-points) and 13 s (2,048 k-points) on 16 vCPUs (AMD EPYC)."]}}